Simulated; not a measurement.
{"formula": "Ag2InBr8", "space_group": "C2/m", "property": "relaxed structure and formation energy", "method": {"name": "r²SCAN+rVV10", "program": "dft", "known_error": "On layered crystals in our tests, it missed measured formation enthalpies by 0.08 eV per atom and volumes by 1.9% on average. Its competing phases and elements may have used any of our builds. Put on one zero, their energies agreed within 0.13 meV per atom in nine of ten, but about one magnetic run in fifty ended in another state."}, "notes": ["The hull is built from a list of measured and predicted phases of these elements, in the same method. Most of those were relaxed by a learned potential and then loosely by DFT, which in a few left the potential's cell as it was.", "In our tests the cohesive energies of 22 transition metals missed by 0.4 eV per atom on average, and a compound carries its elements' errors in proportion.", "The states at the Fermi level are averaged over about 0.1 eV.", "A label such as Br1 counts that element's sites, in the structure's order.", "The formation energy is relative to fcc Ag, fcc In and solid Br₂.", "Our list of phases has no other structure of this formula, so none was compared."], "caution": "Some of these results are doubtful; see the notes after them.", "structure": {"cell": {"a": 10.431, "b": 10.5, "c": 7.055, "beta": 116.02}, "sites": [["Ag", "4i", 0.1515, 0, 0.5854], ["In", "2a", 0, 0, 0], ["Br", "4i", 0.2735, 0, 0.33], ["Br", "4i", 0.4397, 0, 0.8137], ["Br", "8j", 0.075, 0.1757, 0.798]], "relaxed_in": "r²SCAN+rVV10", "before_relaxation": {"source": "a calculated one from the Alexandria database", "space_group": "C2/m", "cell": {"a": 11.003, "b": 11.582, "c": 7.141, "beta": 115.75}, "sites": [["Ag", "4i", 0.1514, 0, 0.6013], ["In", "2a", 0, 0, 0], ["Br", "4i", 0.2598, 0, 0.3385], ["Br", "4i", 0.4373, 0, 0.8146], ["Br", "8j", 0.079, 0.1612, 0.807]]}}, "values": {"formation_energy_eV_per_atom": -0.423, "energy_above_hull_meV_per_atom": 112, "cohesive_energy_eV_per_atom": 2.32, "band_gap_eV": 0.0, "states_at_fermi_level_per_eV_per_atom": 0.77, "unenhanced_sommerfeld_coefficient_mJ_per_K2_per_mol_of_atoms": 1.81, "density_g_per_cm3": 4.64, "volume_Å3_per_atom": 31.56, "magnetic_order": "none", "dimensions_of_bonding": 2, "is_polar": false, "nearest_neighbours_Å": {"Br–Br": 2.36, "Ag–Br": 2.62, "In–Br": 2.65}, "neighbours": {"Ag": "6 Br (4 at 2.62 to 2.72 and 2 at 3.27 Å) and 1 Ag at 2.85 Å [distorted AgBr₆ trigonal prism]", "In": "6 Br (4 at 2.65 and 2 at 2.78 Å) [InBr₆ octahedron]", "Br1": "1 Ag at 2.62 Å, 1 In at 2.78 Å and 1 Br at 3.08 Å", "Br2": "2 Br at 2.36 and 3.08 Å and 1 Ag at 2.72 Å", "Br3": "1 In at 2.65 Å and 2 Ag at 2.71 and 3.27 Å"}, "shortest_distances_of_other_pairs_Å": {"Ag–In": 3.72}, "lowest_mixture_of_other_formulas": [{"formula": "Ag3Br4", "space_group": "C2/m", "share_of_atoms": 0.424, "formation_energy_eV_per_atom": -0.397, "structure_is_by_analogy": true}, {"formula": "InBr3", "space_group": "C2/m", "share_of_atoms": 0.364, "formation_energy_eV_per_atom": -1.007, "structure_is_from": "the Materials Project"}, {"formula": "Br2", "share_of_atoms": 0.212}], "energy_above_that_mixture_meV_per_atom": 112}, "notes_on_the_results": {"notes": ["DFT reaches this structure both by itself and after a learned potential has taken the relaxation's first steps. No distortion of lower symmetry was looked for, except any that an order of spins or orbitals brings, so the crystal may be unstable against one.", "Through its 6 Br, Ag shares faces with 1 Ag and 1 In, and an edge with 1 In. Through its 6 Br, In shares faces with 2 Ag, and edges with 2 Ag.", "The strongest bonds, judged by their lengths, form layers, and the shortest contact between those is Br–Br at 3.71 Å.", "No lower state came from starting with parallel or opposed spins.", "Its Fermi level lies about 0.2 eV below a gap of about 1.4 eV, with 1 hole between them for every 11 atoms.", "By the formula's charges, there are holes on its Ag or its anions, which r²SCAN+rVV10 may spread too far. So the real crystal may have moments or a gap, as most other salts with such holes do in our calculations."]}, "run_times": {"relaxation_and_ground_state": ["The learned potential PET-MAD, first guess at the structure, which DFT may not use (11 atoms): 10 s on 4 vCPUs (AMD EPYC).", "r²SCAN+rVV10 single point, 5 runs (11 atoms): from 17 s (60 k-points, light settings) to 24 s (32 k-points, spin-polarised) on 4 vCPUs (Intel Xeon), summing to 97 s.", "r²SCAN+rVV10 single point, 13 runs (spin-polarised, light settings): from 9 s to 29 s (both of those: 11 atoms, 60 k-points) on 16 vCPUs (Intel Xeon), summing to 2.9 min.", "r²SCAN+rVV10 relaxation, 9 runs (11 atoms): from 12 s (48 k-points, spin-polarised, 2 steps) to 96 s (120 k-points, spin-polarised, 15 steps) on 16 vCPUs (Intel Xeon), summing to 5.1 min.", "r²SCAN+rVV10 single point with band energies (11 atoms, 147 k-points, bands at 186 k-points): 21 s on 16 vCPUs (Intel Xeon).", "Together these used 2.3 vCPU-hours."]}}